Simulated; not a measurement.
{"formula": "BaLaAlSe4", "space_group": "P2_1/m", "property": "phonon spectrum", "method": {"name": "harmonic phonons by finite displacements in r²SCAN+rVV10", "program": "Our DFT code for the forces and phonopy 4.13 for the interpolation, with our own scripts for the force constants and sums", "known_error": "In our tests of r²SCAN, 11 of 136 crystals with a measured structure had an imaginary mode, and in 7 crystals whose lowest mode was at 20i to 73i cm⁻¹, VASP's lay within 9 cm⁻¹ of it."}, "notes": ["The force constants are from frozen waves at 8 distinct wavevectors, on a superlattice that is at least 13 Å across.", "The LO–TO splitting is from Born charges and ε∞ found by perturbation theory in our DFT code with r²SCAN.", "The optical frequencies at Γ are without the shift of the longitudinal modes.", "The zone's boundary is listed only where a wave doubles the cell.", "The dispersion's lines are in the reciprocal axes of the conventional cell, and run from Γ up to the wave that doubles the primitive cell. A point with * is interpolated, which is least sure for the lowest branches, and can make a real mode imaginary. At ζ = 0 the longitudinal modes have their shift for that direction.", "A negative frequency is an imaginary one.", "Wavevectors q are in the reciprocal axes of the conventional cell.", "The remaining notes are on the crystal's structure and ground state.", "The gap in r²SCAN+rVV10 is typically 20 to 30% too narrow, by our tests."], "caution": "Some of these results are doubtful; see the notes after them.", "values": {"has_imaginary_modes": true, "most_imaginary_frequency_cm-1": -41, "most_imaginary_at": "Γ", "highest_frequency_cm-1": 416, "optical_frequencies_at_gamma_cm-1": [-41, 33, 56, 59, 64, 69, 70, 72, 75, 77, 79, 87, 101, 103, 104, 108, 112, 115, 115, 119, 121, 124, 127, 128, 131, 138, 143, 161, 165, 175, 180, 219, 220, 355, 356, 380, 385, 399, 401], "highest_longitudinal_frequency_at_gamma_cm-1": 416, "frequencies_at_zone_boundary_cm-1": {"q = (0, 0, 1/2)": [-40, 32, 39, 40, 44, 49, 61, 63, 64, 72, 72, 73, 80, 84, 90, 97, 102, 104, 104, 111, 112, 119, 122, 122, 123, 129, 130, 134, 139, 144, 162, 171, 178, 183, 220, 220, 355, 356, 382, 395, 400, 402], "q = (1/2, 0, 0)": [-38, -27, 49, 50, 56, 57, 59, 63, 63, 68, 69, 73, 74, 87, 89, 93, 98, 105, 108, 108, 110, 114, 115, 118, 122, 124, 130, 141, 152, 158, 161, 168, 172, 188, 220, 222, 355, 359, 380, 385, 405, 412], "q = (1/2, 0, 1/2)": [-37, -21, 34, 36, 46, 54, 54, 60, 69, 70, 72, 77, 83, 86, 87, 97, 98, 106, 110, 112, 114, 117, 119, 121, 122, 122, 128, 133, 152, 152, 166, 167, 174, 184, 219, 220, 355, 359, 383, 383, 403, 413], "q = (0, 1/2, 0)": [27, 27, 44, 44, 52, 52, 59, 59, 68, 68, 70, 70, 82, 82, 96, 96, 109, 109, 113, 113, 121, 121, 127, 127, 134, 134, 139, 139, 149, 149, 157, 157, 166, 166, 214, 214, 364, 364, 383, 383, 394, 394], "q = (0, 1/2, 1/2)": [30, 30, 46, 46, 56, 56, 66, 66, 67, 67, 70, 70, 81, 81, 97, 97, 106, 106, 112, 112, 122, 122, 130, 130, 136, 136, 140, 140, 148, 148, 156, 156, 161, 161, 214, 214, 360, 360, 389, 389, 393, 393], "q = (1/2, 1/2, 0)": [37, 37, 47, 47, 51, 51, 64, 64, 69, 69, 75, 75, 84, 84, 89, 89, 102, 102, 109, 109, 123, 123, 128, 128, 134, 134, 144, 144, 152, 152, 159, 159, 164, 164, 214, 214, 362, 362, 382, 382, 398, 398], "q = (1/2, 1/2, 1/2)": [38, 38, 47, 47, 53, 53, 58, 58, 64, 64, 74, 74, 84, 84, 93, 93, 104, 104, 112, 112, 120, 120, 128, 128, 135, 135, 144, 144, 152, 152, 156, 156, 164, 164, 213, 213, 362, 362, 382, 382, 397, 397]}, "dispersion_cm-1": {"(ζ, 0, 0)": {"ζ = 0": [-41, 0, 0, 0, 33, 56, 59, 64, 70, 71, 72, 75, 77, 79, 87, 101, 103, 104, 108, 112, 115, 115, 119, 124, 125, 128, 131, 138, 140, 157, 161, 170, 175, 189, 219, 224, 355, 356, 380, 385, 401, 415], "ζ = 1/4*": [-40, -17, 33, 39, 42, 54, 60, 62, 64, 70, 71, 73, 79, 84, 87, 98, 100, 107, 108, 109, 111, 112, 119, 123, 124, 127, 131, 137, 149, 155, 162, 169, 174, 189, 219, 223, 355, 358, 380, 385, 403, 413], "ζ = 1/2": [-38, -27, 49, 50, 56, 57, 59, 63, 63, 68, 69, 73, 74, 87, 89, 93, 98, 105, 108, 108, 110, 114, 115, 118, 122, 124, 130, 141, 152, 158, 161, 168, 172, 188, 220, 222, 355, 359, 380, 385, 405, 412]}, "(0, ζ, 0)": {"ζ = 0": [0, 0, 0, 17, 33, 59, 60, 64, 69, 70, 73, 75, 77, 79, 87, 101, 103, 104, 108, 112, 115, 115, 119, 121, 127, 128, 131, 138, 143, 156, 161, 165, 175, 180, 219, 220, 356, 369, 380, 385, 399, 401], "ζ = 1/6*": [-9, 16, 22, 34, 38, 58, 61, 65, 68, 68, 71, 73, 78, 82, 87, 102, 105, 106, 111, 113, 113, 117, 118, 124, 126, 127, 133, 138, 143, 155, 161, 163, 173, 178, 218, 218, 357, 368, 381, 385, 398, 399], "ζ = 1/4*": [-7, 24, 30, 42, 43, 57, 61, 65, 65, 69, 70, 71, 79, 83, 88, 102, 105, 111, 112, 113, 115, 118, 121, 125, 128, 128, 135, 138, 143, 155, 160, 161, 171, 175, 216, 217, 359, 367, 381, 385, 396, 398], "ζ = 1/2": [27, 27, 44, 44, 52, 52, 59, 59, 68, 68, 70, 70, 82, 82, 96, 96, 109, 109, 113, 113, 121, 121, 127, 127, 134, 134, 139, 139, 149, 149, 157, 157, 166, 166, 214, 214, 364, 364, 383, 383, 394, 394]}, "(0, 0, ζ)": {"ζ = 0": [-41, 0, 0, 0, 33, 56, 59, 64, 69, 70, 72, 75, 77, 79, 87, 101, 104, 106, 108, 112, 115, 117, 119, 124, 126, 128, 131, 138, 142, 151, 161, 170, 175, 186, 219, 220, 355, 356, 380, 399, 400, 401], "ζ = 1/4*": [-41, 19, 23, 37, 39, 51, 60, 63, 67, 67, 73, 75, 80, 81, 87, 101, 104, 105, 109, 110, 112, 119, 119, 124, 126, 129, 130, 138, 139, 146, 162, 170, 176, 184, 219, 220, 355, 356, 381, 397, 400, 402], "ζ = 1/2": [-40, 32, 39, 40, 44, 49, 61, 63, 64, 72, 72, 73, 80, 84, 90, 97, 102, 104, 104, 111, 112, 119, 122, 122, 123, 129, 130, 134, 139, 144, 162, 171, 178, 183, 220, 220, 355, 356, 382, 395, 400, 402]}}, "density_of_states": {"bin_width_cm-1": 25, "percent_of_modes": [2, 7, 17, 10, 18, 13, 10, 2, 5, 0, 0, 0, 0, 0, 5, 7, 2], "percent_imaginary": 1.4}, "mean_frequency_cm-1": null, "zero_point_energy_meV_per_atom": null, "vibrational_entropy_J_per_K_mol_atoms": null, "isochoric_heat_capacity_J_per_K_mol_atoms": null}, "structure": {"cell": {"a": 6.908, "b": 6.964, "c": 8.811, "beta": 107.99}, "sites": [["Ba", "2e", 0.241, 0.25, 0.4353], ["La", "2e", 0.2715, 0.25, 0.9454], ["Al", "2e", 0.7236, 0.25, 0.8129], ["Se", "2e", 0.9174, 0.25, 0.6347], ["Se", "2e", 0.9217, 0.25, 0.0836], ["Se", "4f", 0.4904, 0.5088, 0.764]], "relaxed_in": "r²SCAN+rVV10", "starting_structure": "a calculated one from the Alexandria database"}, "ground_state": {"method": "r²SCAN+rVV10", "program": "our DFT code", "energy_above_hull_meV_per_atom": 8, "magnetic_order": "none"}, "notes_on_the_results": {"notes": ["There are imaginary modes at 4 of the 8 wavevectors that were calculated. The lowest calculated mode is 41i cm⁻¹ at Γ. It has 78% of its kinetic energy on Se and 20% on La, and moves the atoms mostly along b. Se moves furthest. So the crystal would distort at 0 K, unless zero-point motion prevents it. Heat can make such a structure stable, which harmonic phonons can't show.", "The sums over the modes don't count as values, since they need every mode to be real. With every imaginary mode, which is 1.4% of all, taken as a real one of the same size, the sums over the zone give a mean frequency of 146 cm⁻¹, a zero-point energy of 27.1 meV per atom, and at 298 K an entropy of 40.6 and a heat capacity of 23.5 J/(K·mol of atoms). The lowest gap in the spectrum runs from 189 to 213 cm⁻¹."]}, "run_times": {"this_property": ["Our DFT code, r²SCAN+rVV10 single point, 110 runs: from 13 s (14 atoms, 96 k-points) to 65 s (28 atoms, 48 k-points) on 16 vCPUs (AMD EPYC), summing to 72 min.", "Our DFT code, r²SCAN DFPT permittivity and Born charges with their ground state (14 atoms, 36 k-points, further k-points of its own for the field's response): 77 s on 16 vCPUs (AMD EPYC).", "phonopy, phonon spectrum and thermal properties from given force constants (14 atoms): 3 s on 4 vCPUs (AMD EPYC).", "phonopy, phonon density of states from given force constants (14 atoms): 2 s on 4 vCPUs (AMD EPYC).", "phonopy, phonon dispersion from given force constants (14 atoms): 2 s on 4 vCPUs (AMD EPYC).", "Together these used 19 vCPU-hours."]}}